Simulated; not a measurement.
{"formula": "SrPt5P2", "space_group": "Immm", "property": "relaxed structure and formation energy", "method": {"name": "r²SCAN", "program": "our DFT code", "known_error": "On compounds other than oxides and halides in our tests, it missed measured formation enthalpies by 0.06 eV per atom and volumes by 1.6% on average. Its competing phases and elements may have used any of our builds. Put on one zero, their energies agreed within 0.13 meV per atom in nine of ten, but about one magnetic run in fifty ended in another state."}, "notes": ["A learned potential took the relaxation's first steps, and DFT finished it. No distortion of lower symmetry was looked for, except any that an order of spins or orbitals brings, so the crystal may be unstable against one.", "The values with spin–orbit coupling rest on a further run, with no atom moved. All the others leave it out. In our tests on six compounds, our DFT code and VASP differed by 0.01 eV per atom on average in the coupling's effect on the formation energy.", "The hull is built from a list of measured and predicted phases of these elements, in the same method. Most of those were relaxed by a learned potential and then loosely by DFT, which in a few left the potential's cell as it was.", "In our tests the cohesive energies of 22 transition metals missed by 0.4 eV per atom on average, and a compound carries its elements' errors in proportion.", "The states at the Fermi level are averaged over about 0.1 eV.", "A label such as Pt1 counts that element's sites, in the structure's order.", "The formation energy is relative to fcc Sr (ferromagnetic in r²SCAN, unlike the real metal; the moments lower that metal by about 8 meV per Sr atom), fcc Pt and black P (measured enthalpies usually start from red P or else from white P, which lies higher).", "Our list of phases has no other structure of this formula, so none was compared."], "structure": {"cell": {"a": 4.166, "b": 6.915, "c": 9.468}, "sites": [["Sr", "2a", 0, 0, 0], ["Pt", "2d", 0.5, 0, 0.5], ["Pt", "8l", 0, 0.2031, 0.3481], ["P", "4j", 0.5, 0, 0.2541]], "relaxed_in": "r²SCAN", "before_relaxation": {"source": "a calculated one from the Alexandria database", "space_group": "Immm", "cell": {"a": 4.173, "b": 6.997, "c": 9.517}, "sites": [["Sr", "2a", 0, 0, 0], ["Pt", "2d", 0.5, 0, 0.5], ["Pt", "8l", 0, 0.2024, 0.348], ["P", "4j", 0.5, 0, 0.2532]]}}, "values": {"formation_energy_eV_per_atom": -0.699, "energy_above_hull_meV_per_atom": 101, "cohesive_energy_eV_per_atom": 5.32, "band_gap_eV": 0.0, "states_at_fermi_level_per_eV_per_atom": 0.6, "unenhanced_sommerfeld_coefficient_mJ_per_K2_per_mol_of_atoms": 1.42, "density_g_per_cm3": 13.7, "volume_Å3_per_atom": 17.05, "magnetic_order": "none", "formation_energy_with_spin_orbit_eV_per_atom": -0.665, "band_gap_with_spin_orbit_eV": 0.0, "states_at_fermi_level_with_spin_orbit_per_eV_per_atom": 0.56, "dimensions_of_bonding": 3, "is_polar": false, "nearest_neighbours_Å": {"Pt–P": 2.27, "Sr–P": 3.18}, "neighbours": {"Sr": "4 P at 3.18 Å [SrP₄ square, angles 82 to 98°]", "Pt1": "2 P at 2.33 Å (180° apart) and 8 Pt at 2.89 Å", "Pt2": "3 P (1 at 2.27 and 2 at 2.67 Å) and 6 Pt at 2.81 to 2.89 Å", "P": "7 Pt (2 at 2.27, 1 at 2.33 and 4 at 2.67 Å) and 2 Sr at 3.18 Å"}, "shortest_distances_of_other_pairs_Å": {"Sr–Pt": 3.26}, "lowest_mixture_of_other_formulas": [{"formula": "SrPt6P2", "space_group": "Pa-3", "share_of_atoms": 0.723, "formation_energy_eV_per_atom": -0.749, "structure_is_from": "the Materials Project"}, {"formula": "SrPt3P", "space_group": "P4/nmm", "share_of_atoms": 0.179, "formation_energy_eV_per_atom": -0.937, "structure_is_from": "our own calculations"}, {"formula": "SrPt4P6", "space_group": "C2/c", "share_of_atoms": 0.098, "formation_energy_eV_per_atom": -0.93, "structure_is_from": "the Materials Project"}], "energy_above_that_mixture_meV_per_atom": 101}, "notes_on_the_results": {"notes": ["Through its 4 P, Sr shares edges with 2 Sr and 4 Pt, and corners with 20 Pt. Through its 2 P, Pt1 shares corners with 4 Sr and 12 Pt (Pt–P–Pt 70 to 115°). Through its 3 P, Pt2 shares edges with 1 Sr and 3 Pt, and corners with 4 Sr and 12 Pt (Pt–P–Pt 70 to 141°).", "No lower state came from starting with parallel or opposed spins."]}, "run_times": {"relaxation_and_ground_state": ["The learned potential PET-MAD, first guess at the structure, which DFT may not use (8 atoms): 14 s on 4 vCPUs (AMD EPYC).", "Our DFT code, r²SCAN single point, 9 runs (8 atoms): from 13 s (72 k-points, spin-polarised) to 49 s (288 k-points, spin-polarised, light settings) on 4 vCPUs (Intel Xeon), summing to 4.2 min.", "Our DFT code, r²SCAN single point, 2 runs (spin-polarised, light settings): 13 s (8 atoms, 288 k-points) and 15 s (16 atoms, 144 k-points) on 16 vCPUs.", "Our DFT code, r²SCAN relaxation (8 atoms, 288 k-points, 6 steps): 6 s on 16 vCPUs (AMD EPYC).", "Our DFT code, r²SCAN single point with band energies (8 atoms, 360 k-points, bands at 244 k-points): 16 s on 16 vCPUs (Intel Xeon).", "Our DFT code, r²SCAN single point with density of states (8 atoms, 135 k-points, 1,080-point k-mesh for the density of states): 25 s on 4 vCPUs (Intel Xeon).", "Our DFT code, r²SCAN+SOC single point with density of states (8 atoms, 135 k-points, 1,080-point k-mesh for the density of states): 24 s on 16 vCPUs (Intel Xeon).", "Together these used 39 vCPU-minutes."]}}